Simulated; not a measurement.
{"film": "amorphous InGaZnO₄ of low density (4.75 g/cm³)", "defect": "an oxygen vacancy", "method": "Plane-wave PAW DFT in VASP 6.6.1, with the potentials In_d, Ga_d_GW, Zn, O and H, at 450 eV, in a periodic amorphous cell of about 72 metal atoms, made self-consistent at the one k-point (¼, ¼, ¼). Each run begins with a rough one in PBEsol, which in a charged cell gives a BRMIX warning, as it starts from neutral atoms. Every run is a single point at a structure that r²SCAN relaxed in our DFT code, in a cell that a learned potential had quenched. A defect's structure is a minimum from a search about one site. It needn't be the lowest there, nor its charge the stable one. The cell has one defect for about 100 O, and a uniform background cancels any charge. Its O are matched to the perfect film's by the least movement, which also names any vacant site, and a distance from the defect is from the nearest of that site and its H. r²SCAN and LAK are meta-GGAs, and HSE06 is a screened hybrid. A quadrupole coupling, as NMR sees it, is C_Q = eQV_zz/h, where V_zz is the largest principal value in size of the electric field gradient at the nucleus, with the atoms at rest and no spin. η is that tensor's asymmetry, from 0 to 1, and near 1 the sign of C_Q means little. Q is 2.85783 for ²H, −25.58 for ¹⁷O, 772 for ¹¹⁵In, 107 for ⁷¹Ga and 122 for ⁶⁷Zn, in mb (Pyykkö, Mol. Phys. 116, 1328, 2018), the last good to 8%. The cores are frozen, so their polarisation is left out. The atoms described are any H, any hydroxyl's O, the nearest metal to any H on metal and, where electrons are trapped, the nearby metal or pair of metals whose spheres gain most s electrons in r²SCAN. Beside an H, those must also match the metals that hold the electrons in our DFT code. If that leaves no O or no metal, the most changed one is added, which is that within 4 Å whose 1s level the defect moves most, up or down. In, Ga and Zn count as bonded to O within 2.65, 2.35 and 2.5 Å, and to H within 2.45, 2.2 and 2.25, and H to O within 1.3.", "film's_making": "The film is modelled by 8 cubic, periodic and stoichiometric cells of 168 atoms, with no surface and no hydrogen of their own. A learned potential cooled each from a melt, at 10 K/ps from 1,900 to 700 K, in a swollen box that it then released, which left it less dense, with wider voids. r²SCAN relaxed the cells to zero pressure, though a cube keeps a shear stress of about 1 GPa, and aged them: it put a vacancy (neutral, and +2) or a proton at each O, or a hydride beside each metal atom, relaxed, undid that and relaxed again, and kept any form that was over 0.04 eV lower with no O–O or metal–metal bond. A wider search can still find lower ones. A sputtered or ALD film isn't made so, and its structure may differ.", "known_errors": "Against PySCF's r²SCAN with all electrons in 11 small molecules, the gradients at In, Ga and Zn were on average 10 to 12% too small with the usual potentials, and 2 to 4% with semicore ones, which free the next s and p shells. With either they were about 4% too small at O, and 3% too large at H. In four cells of amorphous InGaZnO₄, semicore potentials raised In's by 10%, Ga's by 9% and Zn's by 4%. No value here is corrected for that. In five defects' cells with the usual potentials, a cutoff of 600 eV or four k-points moved an element's in r²SCAN by under 1% on average. No larger cell was tried, and no second code has repeated a film.", "lab_check": "Against seven measured couplings of Zn, Ga and O in crystalline oxides and hydroxides, r²SCAN's median miss was 20%, which misses our bar of 15%, LAK's 20% and HSE06's 18%. r²SCAN's were 20 to 26% too small at three Ga, 43% at the one Zn, and up to 17% too large at three O. With semicore potentials, which we tried afterwards, its median miss was 18%. We found none at In or H, or in a film.", "series": "Quadrupole couplings: oxygen vacancies in amorphous InGaZnO₄ of low density (4.75 g/cm³)", "cell": {"name": "cell 1, site 149", "atoms_with_no_defect": "In24 Ga24 Zn24 O96", "side_Å": 13.92, "film's_density_g/cm³": 4.75}, "charge": "+2", "metals_about_the_vacant_site_in_the_perfect_film": "In2Zn", "atoms_within_4_Å_of_the_defect_or_described_below,_by_their_numbers_in_this_cell,_xyz_in_Å": "the vacant site: 0.00 0.00 0.00; In 1: 0.49 -0.54 -2.06; Zn 51: 0.07 2.12 -0.81; O 84: -1.66 1.67 -0.22; In 17: -1.64 -1.75 0.26; O 152: -0.05 -2.23 -1.07; O 81: 1.43 1.32 -1.92; O 113: -2.95 -0.50 -0.92; O 133: -2.37 -0.73 1.92; Ga 39: -2.32 1.07 -1.94; O 145: -1.37 -0.25 -3.01; O 125: -0.26 -3.00 1.48; In 6: -3.20 1.01 1.12; O 160: -1.24 2.53 -2.70; O 111: 2.14 -1.12 -3.06", "about_this_form": ["The perfect film here is a lower form of the cell, to which the search for this defect led.", "The film doesn't go back once this defect is undone, so its changes include a lasting rearrangement."], "nuclei": [{"nucleus": "¹⁷O of atom 81", "is": "the most changed O within 4 Å", "neighbours_(and_how_many_O_each_metal_has)": "Zn at 1.92 Å (4 O), In at 2.09 Å (4 O), In at 2.45 Å (6 O), In at 2.48 Å (5 O)", "from_the_defect_Å": 2.73, "in_the_perfect_film": "In at 2.16 Å (5 O), Zn at 2.18 Å (4 O), In at 2.24 Å (5 O), In at 2.26 Å (6 O)", "moved_from_there_Å": 0.35, "in_the_perfect_film_in_r²SCAN": {"C_Q_MHz": 5.13, "η": 0.18}, "C_Q_MHz": {"r²SCAN": 6.25, "LAK": 5.8, "HSE06": 6.47}, "η": {"r²SCAN": 0.67, "LAK": 0.71, "HSE06": 0.68}}, {"nucleus": "¹¹⁵In of atom 1", "is": "the most changed metal within 4 Å", "neighbours": "O at 2.02, 2.03, 2.09 and 2.11 Å; nearest metal Zn at 2.97 Å", "from_the_defect_Å": 2.18, "in_the_perfect_film": "O at 2.02, 2.06, 2.18, 2.19 and 2.24 Å; nearest metal Zn at 2.86 Å", "moved_from_there_Å": 0.19, "in_the_perfect_film_in_r²SCAN": {"C_Q_MHz": -299, "η": 0.53}, "C_Q_MHz": {"r²SCAN": 326, "LAK": 320, "HSE06": 343}, "η": {"r²SCAN": 0.52, "LAK": 0.53, "HSE06": 0.55}}], "other_atoms_within_4_Å": {"columns": "the atom (and its neighbours), its distance from the defect in Å, C_Q in MHz in the perfect film in r²SCAN, the same here in r²SCAN, LAK and HSE06, and η here in r²SCAN", "rows": ["Zn 51 (4 O) 2.27 -40.5 42.0 42.7 43.0 0.29", "O 84 (InGaZn, was In2GaZn) 2.36 -1.65 4.96 4.66 5.13 0.52", "In 17 (5 O, was 6 O) 2.42 198 -157 -154 -165 0.91", "O 152 (In3, was In3Zn) 2.48 1.81 3.92 3.57 4.18 0.66", "O 113 (In2GaZn) 3.13 3.52 3.28 2.99 3.40 0.36", "O 133 (In3) 3.14 5.74 5.80 5.27 6.07 0.62", "Ga 39 (5 O) 3.21 7.5 10.9 10.9 11.2 0.47", "O 145 (InGaZn2) 3.32 2.63 3.28 3.18 3.38 0.25", "O 125 (In3Zn) 3.35 -3.60 -2.37 -2.12 -2.50 0.89", "In 6 (5 O) 3.54 309 358 349 380 0.38", "O 160 (InGa2Zn, was InGa2) 3.90 5.31 4.70 4.44 4.85 0.34", "O 111 (In2Ga) 3.90 5.04 5.12 4.59 5.43 0.70"]}, "run_times": ["r²SCAN ground state, with core levels and field gradients, in VASP, 2 runs (167 to 168 atoms): 727 to 1,046 s each on 16 vCPUs (AMD EPYC, Intel Xeon).", "LAK ground state, with core levels and field gradients, in VASP (167 atoms): 879 s on 16 vCPUs (AMD EPYC).", "HSE06 ground state, with core levels and field gradients, in VASP (167 atoms): 3,255 s on 16 vCPUs (AMD EPYC)."]}